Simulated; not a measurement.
{"formula": "TiIrP", "space_group": "P2_1/m", "property": "orbital make-up of the electronic states", "method": {"name": "r²SCAN, with Löwdin's projections of the states", "program": "our DFT code", "known_error": "In our tests on 61 crystals, our DFT code and VASP agreed within 0.05 eV on a centre and 1 point on a share nine times in ten, but another choice of orbitals often changes a share by 10 to 60% of itself, and typically moves a centre by 0.1 eV, or by 0.3 for an early metal's d and 0.7 for a metal's p."}, "notes": ["Our DFT code projects the states on free atoms' orbitals, made orthogonal by Löwdin's method, and our own script averages over energy, so counts and shares are approximate.", "A shell's centre is the mean energy of the middle 80% of its filled states, over all its element's atoms, and its marks are the means around their 10% and 90% points. Its count includes its share of the bonds, so a formally empty shell has one too.", "Energies are from the Fermi level, and states are counted down to −12 eV, or −17 for Ti 3d and P 3p. A shell may have gaps between its marks, so its centre is a mean and needn't be a level. Weight in a distant band can pull a mark far out, and the centre too.", "Densities of states are of both spins, and are converged to about 5%, except beside narrow peaks and in dips. Those at the Fermi level are averaged over about 0.1 eV, so beside a steep edge they take in its tail.", "The rest of the states lies in shells that aren't named, such as most elements' outer s, or in no orbital, as between the atoms. Most metals' empty p shells aren't projected on, so their neighbours' counts and shares take in part of that weight.", "These states are calculated without spin–orbit coupling, which would split Ir 5d."], "caution": "The crystal's structure or ground state is in some doubt; see the notes after the results.", "structure": {"cell": {"a": 6.269, "b": 3.729, "c": 10.712, "beta": 90.47}, "sites": [["Ti", "2e", 0.0244, 0.25, 0.2128], ["Ti", "2e", 0.5318, 0.25, 0.1159], ["Ti", "2e", 0.6498, 0.25, 0.4217], ["Ir", "2e", 0.0253, 0.25, 0.5932], ["Ir", "2e", 0.1493, 0.25, 0.9587], ["Ir", "2e", 0.6331, 0.25, 0.7083], ["P", "2e", 0.2487, 0.25, 0.4178], ["P", "2e", 0.2701, 0.25, 0.7528], ["P", "2e", 0.7538, 0.25, 0.916]], "relaxed_in": "r²SCAN", "starting_structure": "a calculated one from the Alexandria database"}, "values": {"filled_shells": {"Ti 3d": {"electrons_per_atom": 3.0, "centre_eV": -2.55, "lower_mark_eV": -6.9, "upper_mark_eV": -0.5}, "Ir 5d": {"electrons_per_atom": 7.9, "centre_eV": -4.01, "lower_mark_eV": -6.9, "upper_mark_eV": -1.4}, "P 3p": {"electrons_per_atom": 3.7, "centre_eV": -5.8, "lower_mark_eV": -8.0, "upper_mark_eV": -2.0}}, "states_at_the_fermi_level_per_eV_per_atom": 0.35, "mean_states_per_eV_per_atom_in_ranges_from_the_fermi_level": {"−1.5 to 0 eV": 0.54, "−0.3 to 0 eV": 0.37, "0 to 0.3 eV": 0.37, "0 to 1.5 eV": 0.78}, "shares_at_the_fermi_level_percent": {"Ti 3d": 68, "Ir 5d": 19, "P 3p": 5, "the rest": 8}, "states_at_the_fermi_level_per_eV_per_atom_of_its_element": {"Ti 3d": 0.72, "Ir 5d": 0.21, "P 3p": 0.051}}, "ground_state": {"method": "r²SCAN", "program": "our DFT code", "energy_above_hull_meV_per_atom": 23, "magnetic_order": "none"}, "notes_on_the_results": {"notes": ["Within 1.5 eV of the Fermi level the density of states, per eV and atom and averaged over about 0.1 eV, is highest (1.14) at +1.35 eV. Within 1.5 eV of the Fermi level it is lowest (0.35) at −0.05 eV.", "The remaining notes are on the crystal's structure and ground state.", "The crystal lies 23 meV per atom above another structure of this formula, one built by analogy with a form of TiCoP, in space group Pnma."]}, "run_times": {"this_property": ["Our DFT code, r²SCAN single point with density of states (18 atoms, 240 k-points, 1,188-point k-mesh for the density of states): 2.5 min on 16 vCPUs (Intel Xeon)."]}}